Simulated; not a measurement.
{"series": "decomposition of an adsorbed fragment, as the crystal changes (reaction: SiH₂CH₃* → SiH(CH₃)* + H*; face: (001)-2×1; cover of the other sites: none; other atom's group: H; strain: that of growth on Si; at the two atoms of one dimer (Si–SiH₂CH₃ and Si–H))", "what_changes": "the crystal", "about": "These values are gathered from the members' own records, and the series may have further members that aren't given here. A pair of members is compared in the methods that have both. The methods disagree on it if two put it in opposite orders, each by more than any stated margin, and it's otherwise too close to tell if one is within that margin. Signs are counted likewise. A percentage is null where the mean size is within the margin. Agreement between methods doesn't show that they're right.", "quantities": [{"quantity": "the barrier from the lowest earlier minimum on the surface to the saddle, in eV", "methods_and_checks": ["Plane-wave PAW DFT on slabs in the DFT code, with no zero-point terms. A learned potential proposed the structures, r²SCAN+rVV10 converged them, and any other method is a single point on those. This sort of step missed our check against measurements. Against a barrier that we estimated from the measured lifetime of SiH₃ on Si(001) and an assumed prefactor, with zero-point terms added and the lowest of our mechanisms, r²SCAN+rVV10 was 0.34 eV too low (36% of its size). On the same structures the error was 0.34 eV (37%) in HSE06-D3(BJ), 0.53 eV (56%) in rev-vdW-DF2, 0.40 eV (43%) in RPBE. RPBE has no dispersion term, so can put a state that dispersion binds, as it does a large adsorbed molecule, far too high. The methods' agreement is therefore also counted without it."], "members": [{"member": "Si", "note": "Its own record lists a doubt. In one of its states a bare dimer is flat, and the methods disagree on what that costs. Its saddle is very loose, or another motion's.", "r²SCAN+rVV10": 0.92, "HSE06-D3(BJ)": 0.98, "rev-vdW-DF2": 1.01, "RPBE": 1.1}, {"member": "Si₀.₅Ge₀.₅", "note": "Its own record lists a doubt.", "r²SCAN+rVV10": 1.02, "HSE06-D3(BJ)": 1.16, "rev-vdW-DF2": 1.19, "RPBE": 1.24}], "agreement": {"margin": 0.03, "all methods but RPBE": {"on_each_member's_sign": {"agree": 2, "disagree": 0}, "on_each_pair's_order": {"agree": 1, "disagree": 0}}, "all methods": {"on_each_member's_sign": {"agree": 2, "disagree": 0}, "on_each_pair's_order": {"agree": 1, "disagree": 0}}, "HSE06-D3(BJ) against r²SCAN+rVV10": {"on_each_member's_sign": {"agree": 2, "disagree": 0}, "on_each_pair's_order": {"agree": 1, "disagree": 0}, "mean_difference": 0.1, "mean_absolute_difference_as_percent_of_the_mean_size": 10.3, "mean_absolute_difference_in_changes_between_members_as_percent_of_their_mean_size": 80.0}, "rev-vdW-DF2 against r²SCAN+rVV10": {"on_each_member's_sign": {"agree": 2, "disagree": 0}, "on_each_pair's_order": {"agree": 1, "disagree": 0}, "mean_difference": 0.13, "mean_absolute_difference_as_percent_of_the_mean_size": 13.4, "mean_absolute_difference_in_changes_between_members_as_percent_of_their_mean_size": 80.0}, "RPBE against r²SCAN+rVV10": {"on_each_member's_sign": {"agree": 2, "disagree": 0}, "on_each_pair's_order": {"agree": 1, "disagree": 0}, "mean_difference": 0.2, "mean_absolute_difference_as_percent_of_the_mean_size": 20.6, "mean_absolute_difference_in_changes_between_members_as_percent_of_their_mean_size": 40.0}}}, {"quantity": "the largest rise on the whole way from the reactants to the products, any desorption included, in eV", "methods_and_checks": ["Plane-wave PAW DFT on slabs in the DFT code, with no zero-point terms. A learned potential proposed the structures, r²SCAN+rVV10 converged them, and any other method is a single point on those. This sort of step missed our check against measurements. Against a barrier that we estimated from the measured lifetime of SiH₃ on Si(001) and an assumed prefactor, with zero-point terms added and the lowest of our mechanisms, r²SCAN+rVV10 was 0.34 eV too low (36% of its size). On the same structures the error was 0.34 eV (37%) in HSE06-D3(BJ), 0.53 eV (56%) in rev-vdW-DF2, 0.40 eV (43%) in RPBE. RPBE has no dispersion term, so can put a state that dispersion binds, as it does a large adsorbed molecule, far too high. The methods' agreement is therefore also counted without it."], "members": [{"member": "Si", "note": "Its own record lists a doubt. In one of its states a bare dimer is flat, and the methods disagree on what that costs. Its saddle is very loose, or another motion's.", "r²SCAN+rVV10": 0.92, "HSE06-D3(BJ)": 0.98, "rev-vdW-DF2": 1.01, "RPBE": 1.1}, {"member": "Si₀.₅Ge₀.₅", "note": "Its own record lists a doubt.", "r²SCAN+rVV10": 1.02, "HSE06-D3(BJ)": 1.16, "rev-vdW-DF2": 1.19, "RPBE": 1.24}], "agreement": {"margin": 0.03, "all methods but RPBE": {"on_each_member's_sign": {"agree": 2, "disagree": 0}, "on_each_pair's_order": {"agree": 1, "disagree": 0}}, "all methods": {"on_each_member's_sign": {"agree": 2, "disagree": 0}, "on_each_pair's_order": {"agree": 1, "disagree": 0}}, "HSE06-D3(BJ) against r²SCAN+rVV10": {"on_each_member's_sign": {"agree": 2, "disagree": 0}, "on_each_pair's_order": {"agree": 1, "disagree": 0}, "mean_difference": 0.1, "mean_absolute_difference_as_percent_of_the_mean_size": 10.3, "mean_absolute_difference_in_changes_between_members_as_percent_of_their_mean_size": 80.0}, "rev-vdW-DF2 against r²SCAN+rVV10": {"on_each_member's_sign": {"agree": 2, "disagree": 0}, "on_each_pair's_order": {"agree": 1, "disagree": 0}, "mean_difference": 0.13, "mean_absolute_difference_as_percent_of_the_mean_size": 13.4, "mean_absolute_difference_in_changes_between_members_as_percent_of_their_mean_size": 80.0}, "RPBE against r²SCAN+rVV10": {"on_each_member's_sign": {"agree": 2, "disagree": 0}, "on_each_pair's_order": {"agree": 1, "disagree": 0}, "mean_difference": 0.2, "mean_absolute_difference_as_percent_of_the_mean_size": 20.6, "mean_absolute_difference_in_changes_between_members_as_percent_of_their_mean_size": 40.0}}}, {"quantity": "the reaction energy, in eV", "methods_and_checks": ["Plane-wave PAW DFT on slabs in the DFT code, with no zero-point terms. A learned potential proposed the structures, r²SCAN+rVV10 converged them, and any other method is a single point on those. This sort of step missed our check against measurements. Against a barrier that we estimated from the measured lifetime of SiH₃ on Si(001) and an assumed prefactor, with zero-point terms added and the lowest of our mechanisms, r²SCAN+rVV10 was 0.34 eV too low (36% of its size). On the same structures the error was 0.34 eV (37%) in HSE06-D3(BJ), 0.53 eV (56%) in rev-vdW-DF2, 0.40 eV (43%) in RPBE. RPBE has no dispersion term, so can put a state that dispersion binds, as it does a large adsorbed molecule, far too high. The methods' agreement is therefore also counted without it."], "members": [{"member": "Si", "note": "Its own record lists a doubt. In one of its states a bare dimer is flat, and the methods disagree on what that costs.", "r²SCAN+rVV10": -0.88, "HSE06-D3(BJ)": -0.8, "rev-vdW-DF2": -0.73, "RPBE": -0.76}, {"member": "Si₀.₅Ge₀.₅", "note": "Its own record lists a doubt.", "r²SCAN+rVV10": -0.64, "HSE06-D3(BJ)": -0.56, "rev-vdW-DF2": -0.47, "RPBE": -0.54}], "agreement": {"margin": 0.03, "all methods but RPBE": {"on_each_member's_sign": {"agree": 2, "disagree": 0}, "on_each_pair's_order": {"agree": 1, "disagree": 0}}, "all methods": {"on_each_member's_sign": {"agree": 2, "disagree": 0}, "on_each_pair's_order": {"agree": 1, "disagree": 0}}, "HSE06-D3(BJ) against r²SCAN+rVV10": {"on_each_member's_sign": {"agree": 2, "disagree": 0}, "on_each_pair's_order": {"agree": 1, "disagree": 0}, "mean_difference": 0.08, "mean_absolute_difference_as_percent_of_the_mean_size": 10.5, "mean_absolute_difference_in_changes_between_members_as_percent_of_their_mean_size": 0.0}, "rev-vdW-DF2 against r²SCAN+rVV10": {"on_each_member's_sign": {"agree": 2, "disagree": 0}, "on_each_pair's_order": {"agree": 1, "disagree": 0}, "mean_difference": 0.16, "mean_absolute_difference_as_percent_of_the_mean_size": 21.1, "mean_absolute_difference_in_changes_between_members_as_percent_of_their_mean_size": 8.3}, "RPBE against r²SCAN+rVV10": {"on_each_member's_sign": {"agree": 2, "disagree": 0}, "on_each_pair's_order": {"agree": 1, "disagree": 0}, "mean_difference": 0.11, "mean_absolute_difference_as_percent_of_the_mean_size": 14.5, "mean_absolute_difference_in_changes_between_members_as_percent_of_their_mean_size": 8.3}}}]}